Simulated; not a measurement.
{"formula": "Ba2SiTe4", "space_group": "Pnma", "property": "electric field gradients and quadrupole couplings", "method": {"name": "r²SCAN+rVV10", "program": "dft", "known_error": "In our tests on 74 crystals, 83 quadrupole couplings of various elements lay typically 10% from the measured ones, and within 25% four times in five, though small ones can be far off."}, "notes": ["The gradients are for atoms at rest. Vzz is the tensor's principal value of largest size. A coupling is the size of eQVzz/h, for the isotope's tabulated quadrupole moment Q (Stone, IAEA, INDC(NDS)-0833, 2021). A site's number counts its element's sites in the structure's order.", "Spin–orbit coupling is left out, which can move the gradients at and beside Te. In our tests it moved some heavy elements' by next to nothing, and Bi's in Bi₂Se₃ by over half.", "The remaining notes are on the crystal's structure and ground state.", "Without spin–orbit coupling, a narrow gap in r²SCAN+rVV10 of a compound of Sb, Te, Hg or Tl can be too wide as well as too narrow.", "With spin–orbit coupling a gap in r²SCAN+rVV10 is usually too narrow, so it needn't be nearer the real one than the gap without."], "caution": "The crystal's structure or ground state is in some doubt; see the notes after the results.", "values": {"sites": {"Ba1": {"Vzz_1e21_V_per_m2": -7.19, "asymmetry": 0.09, "Vzz_axis": "along a", "isotope": "137Ba", "quadrupole_coupling_size_MHz": 41.0, "highest_NQR_line_MHz": 20.5}, "Ba2": {"Vzz_1e21_V_per_m2": 5.03, "asymmetry": 0.06, "Vzz_axis": "at 55° to its shortest bond (to Te)", "isotope": "137Ba", "quadrupole_coupling_size_MHz": 28.7, "highest_NQR_line_MHz": 14.3}, "Si": {"Vzz_1e21_V_per_m2": 0.41, "asymmetry": 0.04}, "Te1": {"Vzz_1e21_V_per_m2": 44.7, "asymmetry": 0.02}, "Te2": {"Vzz_1e21_V_per_m2": 43.1, "asymmetry": 0.0}, "Te3": {"Vzz_1e21_V_per_m2": 41.9, "asymmetry": 0.1}}}, "structure": {"cell": {"a": 9.889, "b": 7.616, "c": 13.791}, "sites": [["Ba", "4c", 0.0195, 0.25, 0.1585], ["Ba", "4c", 0.3864, 0.25, 0.9263], ["Si", "4c", 0.2734, 0.25, 0.5764], ["Te", "4c", 0.0236, 0.25, 0.9008], ["Te", "4c", 0.1855, 0.25, 0.4063], ["Te", "8d", 0.1726, 0.5178, 0.6488]], "relaxed_in": "r²SCAN+rVV10", "starting_structure": "a calculated one from the Open Quantum Materials Database"}, "ground_state": {"method": "r²SCAN+rVV10", "program": "dft", "energy_above_hull_meV_per_atom": 52, "magnetic_order": "none"}, "notes_on_the_results": {"notes": ["The remaining notes are on the crystal's structure and ground state.", "Another structure of this formula, one from the Materials Project in space group P2_1/m, lies 48 meV per atom below the crystal.", "The ground state's band edges weren't searched for again with spin–orbit coupling, so its gap with that may be too wide."]}, "run_times": {"this_property": ["r²SCAN+rVV10 single point with electric field gradients (28 atoms, 54 k-points): 49 s on 16 vCPUs (Intel Xeon)."]}}